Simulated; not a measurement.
{"formula": "Zr12AgZn3", "space_group": "P4/mmm", "property": "optical response and colour of a metal", "method": {"name": "r²SCAN", "program": "dft", "known_error": "In our tests on 21 metals, its reflectance near 633 nm missed the measured one by 4 percentage points in the median, but by 19 to 28 in copper, TiN and AuAl₂, and in an earlier test by 38 in VN."}, "notes": ["The spectrum is that of independent particles, without local fields or spin–orbit coupling. The free electrons' damping isn't calculated, but taken as 0.1 eV. The transitions between bands are smeared by 0.1 eV, and their lifetimes, which would smooth peaks and dips, are left out.", "A reflectance is a flat surface's at normal incidence, and the colour is that of its mirror reflection in daylight. They and ε are means over polarisations. The film is free-standing and has that mean ε, and the sunlight is AM1.5G. The sphere is far smaller than the wavelength, and a value for a range is a mean over photon energy. The dip is the lowest clear local minimum from 390 to 750 nm, and its place is only rough.", "The lowest plasmon is taken as the first energy at which ε₁ rises through zero with an ε₂ under 2, or under 5 if that zero is sharp. The strongest peak of energy loss can lie far higher. Over 8 eV ε₁ often grazes zero, so the plasmon can be many eV wide, and another zero could have counted. Its energy hasn't been tested against measurement."], "values": {"unscreened_plasma_energy_of_free_electrons_eV": 3.04, "least_unscreened_plasma_energy_over_polarisations_eV": 2.65, "polarisation_of_plasmon_and_onset": "across c", "lowest_plasmon_eV": 14.19, "interband_onset_eV": null, "reflectance_percent": {"450 nm": 55, "550 nm": 63, "633 nm": 64, "650 nm": 63}, "permittivity_at_633_nm": {"ε1": -8.2, "ε2": 26}, "dip_in_reflectance": {"wavelength_nm": 390, "reflectance_percent": 46}, "interband_ε2": {"0.5 eV": 77, "0.75 eV": 59, "1 eV": 50, "1.25 eV": 44, "1.5 eV": 35, "2 eV": 25, "3 eV": 12, "5 eV": 5.8}, "plasmonic_quality_−ε1/ε2_at_633_nm": 0.32, "colour_CIELAB": {"L*": 83, "a*": 0, "b*": 7, "C*": 7}, "sunlight_absorbed_by_an_opaque_piece_percent": 36, "daylight_through_a_10_nm_film_percent": 22, "width_of_hyperbolic_range_eV": 0.0, "absorption_of_a_small_sphere_in_water_um2_per_um3": {"400 to 700 nm": 16, "700 to 1350 nm": 3.8}, "mean_interband_ε2_from_800_to_2500_nm": 51}, "structure": {"cell": {"a": 4.353, "c": 17.449}, "sites": [["Zr", "1a", 0, 0, 0], ["Zr", "1b", 0, 0, 0.5], ["Zr", "2g", 0, 0, 0.2514], ["Zr", "4i", 0, 0.5, 0.1285], ["Zr", "4i", 0, 0.5, 0.3761], ["Ag", "1c", 0.5, 0.5, 0], ["Zn", "1d", 0.5, 0.5, 0.5], ["Zn", "2h", 0.5, 0.5, 0.2516]], "relaxed_in": "r²SCAN", "starting_structure": "a calculated one from the Alexandria database"}, "ground_state": {"method": "r²SCAN", "program": "dft", "energy_above_hull_meV_per_atom": 60, "magnetic_order": "none"}, "notes_on_the_results": {"notes": ["The free electrons' plasma energy is 3.04 eV (3.2 across c and 2.7 along c). The plasmon is given for light polarised across c, where the crystal conducts best. That polarisation's ε₁ first rises through zero at 3.18 eV, but with an ε₂ of 13 that is too damped to count as a plasmon. The lowest zero that is sharp, or has little loss, is the plasmon at 14.19 eV.", "Up to 8 eV, the mean ε₂ of the transitions between bands has local peaks of 16 at 3.5 eV and 6.9 at 7.3 eV. For light polarised across c, the ε₂ of the transitions between bands is already over 1 at 0.3 eV, the lowest energy that is looked at, so no onset is given. A clear window, in which it stays under 1 just above the plasmon, is looked for only where the plasmon lies under 5 eV.", "Between 0.5 and 5 eV, a small sphere of it in water absorbs with its most prominent peak at 3.00 eV, where its cross-section for each volume is 26 μm² per μm³ and ε is −1.4 + 12i for the polarisation that absorbs most. By 5 eV that cross-section has risen further, to 92. The sphere's plasmon needs ε₁ near −3.5 and a small ε₂.", "From 6.72 eV to 6.93 eV, ε₁ is negative for one polarisation and positive for another, and that is the widest of several such stretches. But to count as hyperbolic it has to be larger in size than ε₂ in both, and no such range is 0.05 eV wide. Within that stretch it comes nearest at 6.89 eV, where ε is 0.26 + 6.1i across c and −0.27 + 6.0i along c."]}, "run_times": {"this_property": ["r²SCAN single point with independent-particle optics (16 atoms, 196 k-points, 98-point k-mesh for the optics, 255 bands, k·p interpolation between the k-points): 3.1 min on 4 vCPUs (AMD EPYC)."]}}